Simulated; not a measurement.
{"formula": "C12H16MgO8", "space_group": "P2_1/c", "property": "Bader charges", "method": {"name": "r²SCAN+rVV10, with Bader's analysis of the density", "program": "our DFT code", "known_error": "In our tests on over 100 crystals, our DFT code's and VASP's mean charges of an element differed by 0.01 e in the median, and by about 0.3 e at most, in perchlorates, where our DFT code's match a calculation with all the electrons."}, "notes": ["Sites are numbered by element in the order of the structure's list, and are given only where an element's atoms differ by 0.05 e or more.", "A Bader charge is not an oxidation state: in a salt it's usually smaller, and in an alloy it also counts how the atoms share the space.", "Our own script averages the atoms' charges, and gives any maximum of the density on a bond between two like atoms of a non-metal or metalloid to those atoms.", "The remaining notes are on the crystal's structure and ground state.", "The gap in r²SCAN+rVV10 is typically 20 to 30% too narrow, by our tests."], "caution": "The crystal's structure or ground state is in some doubt; see the notes after the results.", "values": {"mean_charges_e": {"Mg": 1.78, "H": 0.13, "C": 0.52, "O": -1.26}, "charges_of_unlike_sites_e": {"H1": 0.63, "H2": 0.08, "H3": 0.04, "H4": 0.07, "H5": 0.05, "H6": 0.03, "H7": 0.08, "H8": 0.06, "C1": 1.77, "C2": 0.45, "C3": 0.46, "C4": 0.48, "C5": -0.03, "C6": -0.01, "O1": -1.33, "O2": -1.32, "O3": -1.24, "O4": -1.17}, "mean_basin_volumes_Å3": {"Mg": 4.6, "H": 5.6, "C": 9.0, "O": 14.4}}, "structure": {"cell": {"a": 11.954, "b": 7.652, "c": 7.041, "beta": 92.95}, "sites": [["Mg", "2a", 0, 0, 0], ["H", "4e", 0.0917, 0.1775, 0.2608], ["H", "4e", 0.1996, 0.6045, 0.9134], ["H", "4e", 0.2065, 0.1935, 0.5426], ["H", "4e", 0.2345, 0.6973, 0.5334], ["H", "4e", 0.2601, 0.0942, -0.0019], ["H", "4e", 0.2915, 0.1991, 0.221], ["H", "4e", 0.366, 0.6904, 0.818], ["H", "4e", 0.4549, 0.1115, 0.8169], ["C", "4e", 0.1058, 0.648, 0.1567], ["C", "4e", 0.2142, 0.6647, 0.0544], ["C", "4e", 0.228, 0.1802, 0.1059], ["C", "4e", 0.3979, 0.542, 0.0757], ["C", "4e", 0.4233, 0.6052, 0.8973], ["C", "4e", 0.475, 0.0626, 0.678], ["O", "4e", 0.0257, 0.753, 0.603], ["O", "4e", 0.1017, 0.5348, 0.284], ["O", "4e", 0.1306, 0.0981, 0.1758], ["O", "4e", 0.3004, 0.5767, 0.1618]], "relaxed_in": "r²SCAN+rVV10", "starting_structure": "a measured one from the Crystallography Open Database"}, "ground_state": {"method": "r²SCAN+rVV10", "program": "our DFT code", "energy_above_hull_meV_per_atom": 192, "magnetic_order": "none"}, "notes_on_the_results": {"notes": ["The remaining notes are on the crystal's structure and ground state.", "Its volume ends 6% smaller than in the measured structure from which it began."]}, "run_times": {"this_property": ["Our DFT code, r²SCAN+rVV10 single point with Bader charges (74 atoms, 72 k-points): 48 s on 16 vCPUs (Intel Xeon)."]}}